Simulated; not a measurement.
{"title": "Dissociative adsorption, on bare Nb(110): H₂O dissociates at a bond to H", "sort": "dissociative adsorption", "process": "Steps of this sort occur in chemical vapour and atomic layer deposition. These molecules and this surface are one of many combinations that were calculated for comparison, and need not be a working process.", "equation": "H₂O → OH* + H*", "notation": "A star marks what is bound to the surface.", "surface": "bare Nb(110)", "molecules": ["H₂O, water"], "series": [{"series": "on several surfaces: H₂O dissociates at a bond to H", "what_changes": "the surface", "here": "bare Nb(110)"}, {"series": "on bare Nb(110): HY dissociates at a bond to H", "what_changes": "the molecule HY", "here": "H₂O"}], "method": {"slab": "The slab was cut from the bulk crystal, with 4 atomic layers. The lowest 2 are held at the bulk's places. The cell has r²SCAN+rVV10's own lattice constants. For this record DFT relaxed all but the 32 held atoms of the slab's 64 (Nb₆₄), in a periodic cell of 11.41 by 11.41 Å at 109° (1.23 nm²) that is 22.5 Å high.", "dft": "Plane-wave PAW DFT in our DFT code, with a cutoff of 540 eV (around which the plane waves fade out), a 3×3 mesh of k-points centred on Γ, Gaussian smearing of 0.2 eV and a dipole correction. Each gas is one molecule in a box, at the same cutoff. Structures were converged on r²SCAN+rVV10's own forces, to 0.03 eV/Å unless a doubt says otherwise, by our optimiser, in which a learned potential only chooses the next point. Each energy is then a single point with a search for lower electronic states, magnetic ones included. The values in rev-vdW-DF2 and RPBE are such single points on r²SCAN+rVV10's structures, and not those methods' own minima or saddles. RPBE has no dispersion term, so can put a state that dispersion binds, as it does a large adsorbed molecule, far too high.", "search": "Paths were searched with the potential PET-MAD (PET-MAD-S 1.6, learned from r²SCAN without spin), with D3(BJ) added. From 3 choices of reacting atoms it relaxed 224 poses with the bonds half made, tried to climb from 32 of them to saddles, and drove the bonds from 20 other starts, and found 51 paths, repeats included. The choices were of these sorts: over one Nb atom; with the molecule's H brought to a Nb atom bonded to ten Nb, and its O to a Nb atom bonded to ten Nb. A second learned potential made 155 further searches for saddles and relaxed 200 poses of the adsorbed gas. The path that is given began as the second potential's proposal. 10 of the lowest paths were then tried in DFT. The record gives one that runs downhill from the gas if there is one, and otherwise the lowest, preferring those without side reactions. Each saddle has a negative curvature in DFT, and was followed down on both sides. A lower path, or another reaction altogether, may exist. Any barrier between the gas and the path's start wasn't searched for in DFT.", "zero_point_terms": "They are harmonic, from the vibrations of 5 atoms at and around the reacting bonds, with all the others held. Each is for r²SCAN+rVV10's own states, and needn't suit a method whose value is between others.", "warnings": "The optimiser's points go through the program's interface for dynamics, which can warn of a trajectory's energy whenever the search jumps to an unrelated structure. A real change of electronic state at a given structure shows against its single point, and is then listed as a doubt."}, "known_errors": ["This sort of step missed our check against measurements. Against 10 barriers from the gas to the dissociation of H₂, CH₄ and NH₃ on elemental metals, derived from experiments, r²SCAN+rVV10 was off by 0.34 eV on average (55% of their mean size), and too low in 9. Of 24 differences over 0.3 eV between those cases, r²SCAN+rVV10 had the right sign in 24, and was off by 0.26 eV (35%) on average. Most of the references are for a rigid face, where ours relaxes. That of H₂ on Ru is on the way in from the gas, where ours is a later saddle. No precursor was checked.", "In 97 random steps of this kind, searched with one potential, a second search with twice the tries found a path more than 0.1 eV lower, or one with no barrier, in 16, where barriers averaged 0.9 eV. Three slower ones hadn't ended, and neither search can find a mechanism that wasn't among its routes.", "On our structures, mostly of non-metals, VASP's single points repeated 133 of r²SCAN+rVV10's barriers to 0.008 eV on average (1% of their mean size), and 159 reaction energies to 0.012 eV (1%). A finer k-mesh moved such values by under 0.01 eV on average (under 1%), and by 0.17 eV at most.", "Energies are electronic ones, extrapolated to no smearing, with no zero-point, thermal or entropy terms and no spin–orbit coupling. They hold for this slab and coverage, and the slab's size wasn't varied for this case."], "reacting_bonds": {"site_and_mechanism": "with the molecule's H brought to a Nb atom bonded to ten Nb, and its O to a Nb atom bonded to ten Nb", "bonds_to_break": ["H66–O65"], "pairs_that_the_search_drew_together": ["H66–Nb52", "O65–Nb49"]}, "outcome": "One saddle was found on the path.", "values": [{"quantity": "barrier", "definition": "The energy of the saddle less that of the path's start.", "eV": {"r²SCAN+rVV10": 0.16, "rev-vdW-DF2": 0.18, "RPBE": 0.26}, "agreement": "The slab's 2 methods with dispersion span 0.02 eV, or 12% of r²SCAN+rVV10's value.", "zero_point_term_to_add_eV": {"r²SCAN+rVV10": -0.15}}, {"quantity": "saddle's energy from the gas", "definition": "The energy of the saddle less that of the reactants apart. It's negative where the saddle lies below the gas's level.", "eV": {"r²SCAN+rVV10": -0.69, "rev-vdW-DF2": -0.5, "RPBE": 0.04}, "agreement": "The slab's 2 methods with dispersion agree on the sign, and span 0.19 eV, or 28% of r²SCAN+rVV10's value. RPBE, without dispersion, has the opposite sign to r²SCAN+rVV10.", "zero_point_term_to_add_eV": {"r²SCAN+rVV10": -0.08}}, {"quantity": "reverse barrier", "definition": "The energy of the saddle less that of the path's end.", "eV": {"r²SCAN+rVV10": 2.61, "rev-vdW-DF2": 2.4, "RPBE": 2.3}, "agreement": "The slab's 2 methods with dispersion span 0.21 eV, or 8% of r²SCAN+rVV10's value.", "zero_point_term_to_add_eV": {"r²SCAN+rVV10": -0.05}}, {"quantity": "adsorption energy", "definition": "The energy of the path's start less that of the reactants apart. It's negative where the gas binds, before it reacts. Only places near the reacting sites were searched.", "eV": {"r²SCAN+rVV10": -0.85, "rev-vdW-DF2": -0.68, "RPBE": -0.22}, "agreement": "The slab's 2 methods with dispersion agree on the sign, and span 0.17 eV, or 20% of r²SCAN+rVV10's value. RPBE, without dispersion, has the same sign as r²SCAN+rVV10.", "zero_point_term_to_add_eV": {"r²SCAN+rVV10": 0.07}}, {"quantity": "reaction energy", "definition": "The energy of the path's end less that of the reactants apart. It's negative where the step releases energy. The product is the minimum in which this path ends, and may not be the lowest.", "eV": {"r²SCAN+rVV10": -3.3, "rev-vdW-DF2": -2.9, "RPBE": -2.26}, "agreement": "The slab's 2 methods with dispersion agree on the sign, and span 0.40 eV, or 12% of r²SCAN+rVV10's value. RPBE, without dispersion, has the same sign as r²SCAN+rVV10.", "zero_point_term_to_add_eV": {"r²SCAN+rVV10": -0.03}}], "rate_constants": {"about": "log₁₀ of rates in s⁻¹ over one saddle at one site, by harmonic transition-state theory. Each takes its method's energies, and r²SCAN+rVV10's quantum vibrations of the atoms that the zero-point terms cover, with those under 50 cm⁻¹ raised to that. The spread is that of the methods with dispersion. It isn't the whole error, since tunnelling, other paths, anharmonic motion and the other atoms' entropy are left out. None is given where a barrier is too low for the theory, or from a molecule that the method binds by under 3kT. They haven't been checked against measurements, and aren't rates of growth or etching.", "tables": [{"of": "From the path's start over the saddle. The molecule can desorb instead, so this doesn't rank gases by how readily they react.", "rates": [{"celsius": 100, "log10_per_second": {"r²SCAN+rVV10": null, "rev-vdW-DF2": 12.0, "RPBE": 10.9}}, {"celsius": 200, "log10_per_second": {"r²SCAN+rVV10": null, "rev-vdW-DF2": 12.1, "RPBE": 11.3}}, {"celsius": 300, "log10_per_second": {"r²SCAN+rVV10": null, "rev-vdW-DF2": 12.1, "RPBE": null}}, {"celsius": 400, "log10_per_second": {"r²SCAN+rVV10": null, "rev-vdW-DF2": 12.2, "RPBE": null}}]}, {"of": "Backwards from the path's end over the saddle.", "rates": [{"celsius": 100, "log10_per_second": {"r²SCAN+rVV10": -21.3, "rev-vdW-DF2": -18.4, "RPBE": -17.0}, "spread_in_decades": 2.9}, {"celsius": 200, "log10_per_second": {"r²SCAN+rVV10": -13.9, "rev-vdW-DF2": -11.6, "RPBE": -10.5}, "spread_in_decades": 2.3}, {"celsius": 300, "log10_per_second": {"r²SCAN+rVV10": -9.0, "rev-vdW-DF2": -7.1, "RPBE": -6.2}, "spread_in_decades": 1.9}, {"celsius": 400, "log10_per_second": {"r²SCAN+rVV10": -5.6, "rev-vdW-DF2": -4.0, "RPBE": -3.3}, "spread_in_decades": 1.6}]}]}, "notes": ["A separate search over sites and conformers found no product of this equation alone that lies more than 0.05 eV below this path's."], "states": {"about": "All of these are r²SCAN+rVV10's, unless a key names another method. An atom's number is its place in the cell, and a bonded neighbour is any atom within about 1.3 times the sum of the covalent radii, which at a saddle can be a mere contact. Energies count from the surface before the step, with any arriving gas far away. An imaginary wavenumber is from DFT's curvature along a direction that the optimiser's model gave, so its size is a lower limit. Stiff vibrations are the harmonic ones above 1300 cm⁻¹, of the atoms around the reacting bonds alone. Where a molecule has no bound empty level, its LUMO is a state of its box. A d band's centre is taken from 10 eV below the Fermi level to 5 eV above. The dipole is the whole cell's, and is positive where its positive end is on top.", "in_order": [{"state": "the surface before the step", "is": "a minimum", "bonded_neighbours_Å": {"Nb49": "10 Nb at 2.77 to 3.29", "Nb52": "10 Nb at 2.78 to 3.29"}, "bader_charges_e": {"Nb49": -0.11, "Nb52": -0.11}, "work_function_eV": 4.67, "d_band_centres_from_the_fermi_level_eV": {"Nb49": 0.74, "Nb52": 0.74}, "dipole_e_Å": 0.04}, {"state": "the arriving gas", "is": "a molecule of H₂O", "lengths_Å": {"H66–O65": 0.96}, "stiff_vibrations_per_cm": [1642, 3811, 3913], "bonded_neighbours_Å": {"O65": "H66 0.96, H67 0.96", "H66": "O65 0.96"}, "bader_charges_e": {"O65": -1.13, "H66": 0.57}, "homo_lumo_gap_eV": {"r²SCAN+rVV10": 7.22}}, {"state": "the path's start", "is": "a minimum", "energy_eV": -0.85, "lengths_Å": {"H66–O65": 0.97, "H66–Nb52": 2.99, "O65–Nb49": 2.44}, "stiff_vibrations_per_cm": [1535, 3578, 3699], "bonded_neighbours_Å": {"Nb49": "O65 2.44, 10 Nb at 2.79 to 3.34", "Nb52": "O65 2.44, 10 Nb at 2.79 to 3.34", "O65": "H66 0.97, H67 0.97, Nb49 2.44, Nb52 2.44", "H66": "O65 0.97"}, "bader_charges_e": {"Nb49": 0.07, "Nb52": 0.07, "O65": -1.29, "H66": 0.61, "sum over the atoms from the gas": -0.07}, "work_function_eV": 4.08, "dipole_e_Å": 0.43, "other_bonds_since_the_reactants": "Nb52–O65 formed"}, {"state": "the saddle", "is": "a saddle", "energy_eV": -0.69, "lengths_Å": {"H66–O65": 1.1, "H66–Nb52": 2.32, "O65–Nb49": 2.31}, "imaginary_wavenumber_per_cm": 489, "stiff_vibrations_per_cm": [1567, 3677], "bonded_neighbours_Å": {"Nb49": "O65 2.31, 10 Nb at 2.77 to 3.32", "Nb52": "O65 2.41, 10 Nb at 2.76 to 3.40", "O65": "H67 0.97, H66 1.10, Nb49 2.31, Nb52 2.41", "H66": "O65 1.10"}, "bader_charges_e": {"Nb49": 0.12, "Nb52": 0.07, "O65": -1.28, "H66": 0.29, "sum over the atoms from the gas": -0.37}, "work_function_eV": 4.24, "dipole_e_Å": 0.32}, {"state": "the path's end", "is": "a minimum", "energy_eV": -3.3, "lengths_Å": {"H66–O65": 2.92, "H66–Nb52": 3.84, "O65–Nb49": 2.24}, "stiff_vibrations_per_cm": [3782], "bonded_neighbours_Å": {"Nb49": "O65 2.24, 10 Nb at 2.78 to 3.32", "Nb52": "O65 2.19, 10 Nb at 2.79 to 3.29", "O65": "H67 0.96, Nb52 2.19, Nb53 2.22, Nb49 2.24", "H66": "Nb53 2.03, Nb57 2.04, Nb56 2.07"}, "bader_charges_e": {"Nb49": 0.17, "Nb52": 0.21, "O65": -1.33, "H66": -0.61, "sum over the atoms from the gas": -1.33}, "work_function_eV": 4.3, "dipole_e_Å": 0.29, "other_bonds_since_the_reactants": "Nb52–O65, Nb53–O65, Nb53–H66, Nb56–H66 and Nb57–H66 formed"}]}, "structures": {"about": "Positions in Å of the reacting groups and the atoms that hold them, with the vacuum along +z. The slab is periodic in its plane, so two bonded atoms may be printed a cell apart. The minima and saddles are r²SCAN+rVV10's.", "the path's start": "Nb49 3.76 5.41 12.97; Nb52 4.80 2.66 12.97; Nb53 6.74 5.37 12.85; Nb56 7.62 2.68 12.90; Nb57 9.51 5.39 12.89; O65 4.27 4.03 14.92; H66 5.02 4.23 15.51; H67 3.48 3.85 15.45", "the saddle": "Nb49 3.71 5.44 12.95; Nb52 4.79 2.61 12.93; Nb53 6.77 5.37 12.88; Nb56 7.63 2.68 12.91; Nb57 9.51 5.39 12.89; O65 4.79 4.30 14.65; H66 5.83 3.95 14.50; H67 4.51 4.19 15.57", "the path's end": "Nb49 3.68 5.46 12.94; Nb52 4.75 2.69 12.96; Nb53 6.62 5.39 12.96; Nb56 7.75 2.62 12.91; Nb57 9.49 5.37 12.94; O65 5.14 4.39 14.27; H66 8.05 4.37 13.98; H67 5.16 4.39 15.23"}, "run_times": ["search for the step's paths with the learned potential PET-MAD and D3(BJ) (67 atoms): 1,697 s on 16 vCPUs (AMD EPYC).", "first guesses at the step's saddles with the learned potential PET-MAD and D3(BJ) (67 atoms): 204 s on 16 vCPUs (AMD EPYC).", "searches for saddles and their ends with a learned potential, and not DFT, 3 runs (67 atoms): 17 to 54 s each on one shared H100.", "turning groups about their bonds, with no energies: 2 s on 4 vCPUs (AMD EPYC).", "relaxations with a learned potential, and not DFT, 2 runs (67 atoms): 7 to 30 s each on one shared H100.", "checks of the proposed structures with the learned potential PET-MAD and D3(BJ), 2 runs (67 atoms): 18 to 121 s each on 8 vCPUs (AMD EPYC, Intel Xeon).", "r²SCAN+rVV10 relaxation in our DFT code, with the learned potential PET-MAD choosing the steps, 8 runs (64 to 67 atoms): 116 to 380 s each on 16 vCPUs (AMD EPYC, Intel Xeon).", "r²SCAN+rVV10 single point in our DFT code, with a search for lower electronic states, 11 runs (64 to 67 atoms): 523 to 2,391 s each on 16 vCPUs (AMD EPYC, AMD EPYC 9755, Intel Xeon, Intel Xeon 6975P-C).", "r²SCAN+rVV10 relaxation of a molecule in our DFT code, with the learned potential PET-MAD choosing the steps (3 atoms): 12 s on 8 vCPUs (AMD EPYC).", "r²SCAN+rVV10 single point of a molecule in our DFT code, with a search for lower electronic states (3 atoms): 15 s on 8 vCPUs (AMD EPYC).", "r²SCAN+rVV10 search for saddles and their ends in our DFT code, with the learned potential PET-MAD choosing the steps (67 atoms): 4,304 s on 16 vCPUs (AMD EPYC).", "search for the lowest product with the learned potential PET-MAD and D3(BJ) (67 atoms): 116 s on 16 vCPUs (Intel Xeon).", "rev-vdW-DF2 single point of a molecule in our DFT code, with a search for lower electronic states (3 atoms): 11 s on 8 vCPUs (AMD EPYC).", "RPBE single point of a molecule in our DFT code, with a search for lower electronic states (3 atoms): 6 s on 8 vCPUs (AMD EPYC).", "rev-vdW-DF2 single point in our DFT code, with a search for lower electronic states (64 atoms): 322 s on 16 vCPUs (AMD EPYC).", "RPBE single point in our DFT code, with a search for lower electronic states (64 atoms): 586 s on 16 vCPUs (Intel Xeon).", "rev-vdW-DF2 single points on 3 structures in our DFT code, with a search for lower electronic states (67 atoms): 1,265 s on 16 vCPUs (Intel Xeon 6975P-C).", "RPBE single points on 3 structures in our DFT code, with a search for lower electronic states (67 atoms): 2,085 s on 16 vCPUs (Intel Xeon 6975P-C).", "r²SCAN+rVV10 force constants by finite differences in our DFT code, 4 runs (64 to 67 atoms): 296 to 1,681 s each on 16 vCPUs (AMD EPYC, AMD EPYC 9755, Intel Xeon 6975P-C).", "r²SCAN+rVV10 force constants by finite differences in our DFT code (3 atoms): 35 s on 8 vCPUs (AMD EPYC)."]}